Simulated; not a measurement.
{"formula": "IrAsSe", "space_group": "Pca2_1", "property": "phonon spectrum", "method": {"name": "harmonic phonons by finite displacements in r²SCAN", "program": "The DFT code for the forces and phonopy 4.13 for the interpolation, with our own scripts for the force constants and sums", "known_error": "In our tests of r²SCAN on insulators without moments, the highest optical frequency at Γ, without any longitudinal shift, was typically 1.3% from the measured one (91 crystals) and the entropy at 298 K 1.2% (62), with nine in ten within about 6 and 4%, but one soft polar mode was 30% too low."}, "notes": ["The force constants are from frozen waves at 8 distinct wavevectors, on a superlattice that is at least 11 Å across.", "The LO–TO splitting is from Born charges and ε∞ found by perturbation theory with r²SCAN.", "The optical frequencies at Γ are without the shift of the longitudinal modes.", "The sums over the modes are given whether or not the crystal survives to each temperature, and leave out anharmonicity and thermal expansion.", "An instability between the calculated wavevectors could be missed, as could a weak one to a uniform strain.", "The Debye temperature is that of a Debye spectrum with the same mean frequency, and can lie far from the usual one, which rests on the sound waves.", "The dispersion's lines are in the reciprocal axes of the conventional cell, and run from Γ up to the wave that doubles the primitive cell. A point with * is interpolated, which is least sure for the lowest branches, and can make a real mode imaginary. At ζ = 0 the longitudinal modes have their shift for that direction.", "Wavevectors q are in the reciprocal axes of the conventional cell.", "The values leave out spin–orbit coupling.", "The remaining notes are on the crystal's structure and ground state.", "The gap in r²SCAN is typically 20 to 30% too narrow, by our tests."], "values": {"has_imaginary_modes": false, "highest_frequency_cm-1": 299, "optical_frequencies_at_gamma_cm-1": [120, 122, 122, 123, 134, 134, 166, 166, 166, 192, 199, 200, 201, 213, 215, 220, 220, 222, 234, 235, 238, 247, 249, 249, 254, 258, 260, 262, 263, 265, 282, 282, 285], "highest_longitudinal_frequency_at_gamma_cm-1": 299, "frequencies_at_zone_boundary_cm-1": {"q = (0, 1/2, 0)": [74, 76, 83, 85, 126, 138, 139, 143, 148, 149, 152, 157, 179, 181, 184, 184, 219, 219, 221, 224, 226, 230, 230, 236, 245, 245, 255, 257, 258, 266, 269, 269, 275, 281, 283, 292], "q = (0, 0, 1/2)": [78, 78, 80, 80, 136, 136, 141, 141, 147, 147, 152, 152, 179, 179, 184, 184, 218, 218, 220, 220, 230, 230, 238, 238, 245, 245, 250, 250, 263, 263, 273, 273, 277, 277, 285, 285], "q = (1/2, 0, 0)": [78, 78, 80, 80, 131, 131, 146, 146, 148, 148, 152, 152, 179, 179, 184, 184, 217, 217, 222, 222, 230, 230, 233, 233, 245, 245, 255, 255, 264, 264, 272, 272, 275, 275, 286, 286], "q = (1/2, 1/2, 0)": [104, 104, 115, 115, 120, 120, 128, 128, 151, 151, 159, 159, 167, 167, 172, 172, 215, 215, 224, 224, 230, 230, 230, 230, 247, 247, 258, 258, 266, 266, 277, 277, 281, 281, 286, 286], "q = (0, 1/2, 1/2)": [107, 107, 110, 110, 125, 125, 126, 126, 150, 150, 159, 159, 169, 169, 170, 170, 216, 216, 221, 221, 228, 228, 232, 232, 251, 251, 253, 253, 269, 269, 277, 277, 281, 281, 284, 284], "q = (1/2, 0, 1/2)": [110, 110, 110, 110, 124, 124, 124, 124, 154, 154, 154, 154, 171, 171, 171, 171, 217, 217, 217, 217, 234, 234, 234, 234, 250, 250, 250, 250, 271, 271, 271, 271, 285, 285, 285, 285], "q = (1/2, 1/2, 1/2)": [124, 124, 124, 124, 125, 125, 125, 125, 145, 145, 145, 145, 173, 173, 173, 173, 208, 208, 208, 208, 238, 238, 238, 238, 255, 255, 255, 255, 271, 271, 271, 271, 288, 288, 288, 288]}, "dispersion_cm-1": {"(ζ, 0, 0)": {"ζ = 0": [0, 0, 0, 120, 122, 123, 123, 133, 134, 166, 166, 167, 192, 199, 200, 205, 213, 215, 220, 220, 222, 235, 235, 238, 247, 249, 249, 254, 260, 261, 263, 265, 276, 283, 284, 285], "ζ = 1/4*": [41, 41, 77, 111, 111, 130, 132, 135, 137, 161, 162, 162, 187, 188, 192, 193, 218, 218, 218, 224, 225, 231, 232, 236, 244, 247, 254, 256, 258, 267, 268, 269, 276, 277, 283, 287], "ζ = 1/2": [78, 78, 80, 80, 131, 131, 146, 146, 148, 148, 152, 152, 179, 179, 184, 184, 217, 217, 222, 222, 230, 230, 233, 233, 245, 245, 255, 255, 264, 264, 272, 272, 275, 275, 286, 286]}, "(0, ζ, 0)": {"ζ = 0": [0, 0, 0, 120, 122, 122, 123, 133, 134, 166, 166, 167, 192, 199, 201, 205, 213, 215, 220, 221, 222, 234, 235, 241, 247, 249, 249, 254, 258, 260, 262, 263, 266, 282, 283, 299], "ζ = 1/4*": [41, 41, 76, 112, 112, 128, 132, 135, 137, 161, 162, 163, 188, 190, 191, 194, 216, 221, 221, 222, 224, 229, 232, 240, 246, 247, 254, 257, 258, 259, 265, 268, 272, 281, 284, 295], "ζ = 1/2": [74, 76, 83, 85, 126, 138, 139, 143, 148, 149, 152, 157, 179, 181, 184, 184, 219, 219, 221, 224, 226, 230, 230, 236, 245, 245, 255, 257, 258, 266, 269, 269, 275, 281, 283, 292]}, "(0, 0, ζ)": {"ζ = 0": [0, 0, 0, 120, 122, 123, 123, 133, 134, 166, 166, 167, 192, 200, 201, 203, 214, 215, 220, 220, 222, 234, 235, 238, 247, 249, 250, 254, 258, 262, 263, 265, 277, 282, 283, 285], "ζ = 1/4*": [41, 41, 77, 111, 112, 129, 132, 135, 138, 160, 162, 162, 188, 190, 191, 193, 216, 220, 220, 221, 222, 234, 235, 238, 246, 246, 250, 255, 257, 266, 267, 273, 277, 278, 283, 285], "ζ = 1/2": [78, 78, 80, 80, 136, 136, 141, 141, 147, 147, 152, 152, 179, 179, 184, 184, 218, 218, 220, 220, 230, 230, 238, 238, 245, 245, 250, 250, 263, 263, 273, 273, 277, 277, 285, 285]}}, "density_of_states": {"bin_width_cm-1": 20, "percent_of_modes": [0, 0, 1, 2, 3, 6, 11, 9, 9, 4, 8, 14, 12, 13, 8]}, "mean_frequency_cm-1": 201, "mean_frequency_by_element_cm-1": {"Ir": 157, "As": 232, "Se": 213}, "debye_temperature_of_the_mean_frequency_K": 385, "widest_gap_cm-1": 0, "zero_point_energy_meV_per_atom": 37.3, "vibrational_free_energy_meV_per_atom": {"50 K": 37, "100 K": 35, "200 K": 21, "298 K": -4, "600 K": -121, "1000 K": -336}, "vibrational_entropy_J_per_K_mol_atoms": {"50 K": 1.6, "100 K": 7.4, "200 K": 19.5, "298 K": 28.3, "600 K": 45.0, "1000 K": 57.5}, "isochoric_heat_capacity_J_per_K_mol_atoms": {"50 K": 4.3, "100 K": 13.2, "200 K": 20.8, "298 K": 22.9, "600 K": 24.4, "1000 K": 24.8}, "isochoric_specific_heat_at_298_K_J_per_g_K": 0.199, "mean_on_site_force_constant_N_per_m": {"Ir": 311, "As": 254, "Se": 222}, "rms_displacement_along_one_axis_at_298_K_Å": {"Ir": 0.049, "As": 0.055, "Se": 0.056}, "rms_displacement_along_one_axis_at_0_K_Å": {"Ir": 0.025, "As": 0.033, "Se": 0.033}, "rms_displacement_by_axis_at_298_K_Å": {"Ir": {"a": 0.049, "b": 0.049, "c": 0.049}, "As": {"a": 0.055, "b": 0.055, "c": 0.055}, "Se": {"a": 0.056, "b": 0.056, "c": 0.056}}}, "structure": {"cell": {"a": 5.971, "b": 5.987, "c": 5.964}, "sites": [["Ir", "4a", 0.006, 0.2434, 0], ["As", "4a", 0.12, 0.1269, 0.3774], ["Se", "4a", 0.1161, 0.6353, 0.113]], "relaxed_in": "r²SCAN", "starting_structure": "a calculated one from the Open Quantum Materials Database"}, "ground_state": {"method": "r²SCAN", "program": "dft", "energy_above_hull_meV_per_atom": 0, "magnetic_order": "none"}, "notes_on_the_results": {"notes": ["The zone's boundary is listed only where a wave doubles the cell. The softest mode there has 58% of its kinetic energy on Ir, 29% on As and 14% on Se, and moves the atoms mostly along c. As moves furthest.", "The spectrum has no gap wider than 6 cm⁻¹."]}, "run_times": {"this_property": ["r²SCAN single point (12 atoms, 128 k-points): 16 s on 4 vCPUs (AMD EPYC).", "r²SCAN single point, 81 runs: from 9 s (12 atoms, 128 k-points) to 52 s (24 atoms, 64 k-points) on 16 vCPUs, summing to 33 min.", "r²SCAN DFPT permittivity and Born charges with their ground state (12 atoms, 96 k-points, further k-points of its own for the field's response): 51 s on 16 vCPUs (Intel Xeon).", "phonopy, phonon spectrum and thermal properties from given force constants (12 atoms): 4 s on 4 vCPUs (Intel Xeon).", "phonopy, phonon density of states from given force constants (12 atoms): 3 s on 4 vCPUs (Intel Xeon).", "phonopy, phonon dispersion from given force constants (12 atoms): 2 s on 4 vCPUs (Intel Xeon).", "Together these used 9.0 vCPU-hours."]}}